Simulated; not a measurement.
{"formula": "Li2Cu2Br5", "space_group": "P-1", "property": "effective masses", "method": {"name": "r²SCAN+rVV10 without spin–orbit coupling or phonons, as the bare bands' conductivity masses, averaged over each edge's carriers at 300 K", "program": "The DFT code and BoltzTraP2 26.3.1"}, "notes": ["A carrier's mass is the harmonic mean over directions.", "The distance to the next band is the least at one k-point, among the states within 0.1 eV of the edge.", "The moments are held in their order, which a real crystal may have lost at 300 K. Another order, even of nearly the same energy, can halve or double a heavy mass.", "The remaining notes are on the crystal's structure and ground state.", "r²SCAN binds monovalent Cu in halides too weakly against divalent Cu and the metal, by 0.3 to 0.5 eV for each Cu atom in our tests against measurement. So it makes the real CuCl, CuBr and CuI unstable, and halides with less Cu too stable.", "A non-collinear magnetic order, of which none was calculated, may be lower.", "r²SCAN+rVV10 can choose the wrong magnetic order, or give one to a crystal that really has none."], "caution": "Some of these results are doubtful; see the notes after them.", "values": {"electron_mass_mₑ": 4.3, "electron_masses_by_direction_mₑ": {"at 10° from [101]": 2.0, "at 29° from [11−1]": 6.6, "at 6° from [1−10]": 18}, "electron_mass_within_layers_mₑ": 7.6, "electron_density_of_states_mass_mₑ": 5.2, "effective_density_of_conduction_states_at_300_K_per_cm3": 3e+20, "distance_to_the_next_conduction_band_of_its_spin_eV": 3.5, "hole_mass_mₑ": 3.2, "hole_masses_by_direction_mₑ": {"at 5° from a": 1.5, "at 13° from the normal to the ab plane": 4.3, "at 13° from the normal to the ac plane": 32}, "hole_mass_within_layers_mₑ": 2.9, "hole_density_of_states_mass_mₑ": 5.1, "effective_density_of_valence_states_at_300_K_per_cm3": 2.9e+20, "distance_to_the_next_valence_band_of_its_spin_eV": 0.05}, "structure": {"cell": {"a": 3.905, "b": 6.661, "c": 9.451, "alpha": 65.96, "beta": 99.67, "gamma": 86.35}, "sites": [["Li", "2i", 0.0591, 0.9574, 0.745], ["Cu", "2i", 0.2982, 0.6369, 0.2284], ["Br", "1a", 0, 0, 0], ["Br", "2i", 0.1797, 0.5565, 0.8039], ["Br", "2i", 0.5235, 0.8079, 0.3949]], "relaxed_in": "r²SCAN+rVV10", "starting_structure": "a calculated one from the Alexandria database"}, "ground_state": {"method": "r²SCAN+rVV10", "program": "dft", "energy_above_hull_meV_per_atom": 71, "magnetic_order": "antiferromagnetic"}, "notes_on_the_results": {"notes": ["The gap of these bands, 0.26 eV, is well under HSE06's, 0.71, so their edges may be other states than the real ones, or have other shapes.", "The magnetic cell is twice as large as the crystal's primitive cell. That folds the bands, so the next band can be the same one, brought from another wavevector.", "The remaining notes are on the crystal's structure and ground state.", "The crystal's relaxation moved far from the starting structure.", "In r²SCAN+rVV10, a gap as narrow as this crystal's is often half the real one, or less."], "on_the_method": {"known_error": "We have no test on magnets or on bands as narrow as its electrons' and holes', whose masses depend strongly on the functional, and whose real carriers often hop as small polarons."}}, "run_times": {"this_property": ["r²SCAN+rVV10 single point with band energies, 6 runs (18 atoms, 280 k-points, spin-polarised): from 30 s (bands at 76 k-points) to 86 s (bands at 320 k-points) on 16 vCPUs, summing to 5.7 min.", "BoltzTraP2, band interpolation and Boltzmann transport (18 atoms, 10 bands, 603 irreducible k-points): 7 s on 4 vCPUs (Intel Xeon).", "Together these used 91 vCPU-minutes."]}}